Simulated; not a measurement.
{"formula": "C15H11ClO4", "space_group": "P2_1", "property": "spin–orbit splittings at the band edges", "method": {"name": "r²SCAN with spin–orbit coupling", "program": "dft", "known_error": "In our tests on 11 semiconductors with no atom heavier than tellurium, r²SCAN's split-off energies were typically 5% under the measured ones (in Carrier and Wei, arXiv:cond-mat/0403409), while its gaps are usually too narrow, and its spin splittings have had only one test against measurement (Sakano et al., arXiv:1205.3005)."}, "notes": ["The bands, and so the gap, were made self-consistent with spin–orbit coupling, with no atom moved.", "Coordinates of k are in the reciprocal axes of the conventional cell.", "The remaining notes are on the crystal's structure and ground state.", "In a crystal of molecules, the gap in r²SCAN+rVV10 was typically 35 to 45% narrower than by G₀W₀ in our tests."], "structure": {"cell": {"a": 5.386, "b": 8.043, "c": 14.324, "beta": 95.93}, "sites": [["C", "2a", -0.0033, 0, 0.1333], ["C", "2a", 0.0476, 0.9633, 0.8395], ["C", "2a", 0.0419, 0.2986, 0.1369], ["C", "2a", 0.083, 0.6543, 0.8397], ["C", "2a", 0.0919, 0.4621, 0.6003], ["C", "2a", 0.1567, 0.6195, 0.5724], ["C", "2a", 0.1728, 0.2021, 0.6906], ["C", "2a", 0.2072, 0.9875, 0.0842], ["C", "2a", 0.2494, 0.285, 0.0861], ["C", "2a", 0.256, 0.3674, 0.6608], ["C", "2a", 0.3323, 0.1311, 0.0602], ["C", "2a", 0.3455, 0.1117, 0.7648], ["C", "2a", 0.3898, 0.6824, 0.6058], ["C", "2a", 0.4441, 0.0917, 0.3332], ["C", "2a", 0.4891, 0.4336, 0.6935], ["H", "2a", 0.0891, 0.9109, 0.424], ["H", "2a", 0.03, 0.692, 0.525], ["H", "2a", 0.1009, 0.3878, 0.8502], ["H", "2a", 0.2448, 0.6638, 0.8012], ["H", "2a", 0.1942, 0.7492, 0.0799], ["H", "2a", 0.265, 0.1442, 0.3076], ["H", "2a", 0.3455, 0.3961, 0.0668], ["H", "2a", 0.3834, 0.1899, 0.8272], ["H", "2a", 0.3779, 0.8626, 0.2606], ["H", "2a", 0.4942, 0.1203, 0.0218], ["H", "2a", 0.5229, 0.0831, 0.7377], ["O", "2a", 0.0254, 0.6411, 0.3405], ["O", "2a", 0.0374, 0.5955, 0.1359], ["O", "2a", 0.2444, 0.9566, 0.7891], ["O", "2a", 0.2976, 0.8398, 0.0594], ["Cl", "2a", 0.4811, 0.8767, 0.57]], "relaxed_in": "r²SCAN+rVV10", "starting_structure": "a measured one from the Crystallography Open Database"}, "values": {"r²SCAN_gap_without_the_coupling_eV": 2.92, "r²SCAN_gap_with_the_coupling_eV": 2.92, "valence_top_at": "zone-boundary point k = (0.5, 0, 0)", "conduction_bottom_at": "zone-boundary point k = (0.5, 0, 0)", "valence_spin_splitting_meV": 0, "valence_spin_splitting_coefficient_α_eV_Å": "under 0.05", "conduction_spin_splitting_meV": 0, "conduction_spin_splitting_coefficient_α_eV_Å": "under 0.05"}, "ground_state": {"method": "r²SCAN+rVV10", "program": "dft", "energy_above_hull_meV_per_atom": 235, "magnetic_order": "none"}, "notes_on_the_results": {"notes": ["Without the coupling, neither edge is a threefold level that lies clear of the other bands, so no split-off energy is given.", "Spins at the valence edge: the band's two branches lie within 1 meV of each other. Near the zone-boundary point k = (0.5, 0, 0) they have no splitting that is linear in k, or one with a coefficient under 0.05 eV Å.", "Spins at the conduction edge: the band's two branches lie within 1 meV of each other. Near the zone-boundary point k = (0.5, 0, 0) they have no splitting that is linear in k, or one with a coefficient under 0.05 eV Å.", "The remaining notes are on the crystal's structure and ground state.", "Its volume ends 7% smaller than in the measured structure from which it began. The calculation leaves out thermal and zero-point expansion."]}, "run_times": {"this_property": ["r²SCAN single point, 2 runs (62 atoms): 16 s (20 k-points) and 17 s (60 k-points) on 16 vCPUs.", "r²SCAN single point with band energies, 2 runs (62 atoms, 20 k-points): 30 s (bands at 54 k-points) and 39 s (bands at 90 k-points) on 16 vCPUs (AMD EPYC).", "r²SCAN+SOC single point with band energies (62 atoms, 20 k-points, with a search for the band edges over many further k-points): 2.5 min on 16 vCPUs (AMD EPYC).", "Together these used 67 vCPU-minutes."]}}